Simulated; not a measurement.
{"formula": "Zr2IrPt5", "space_group": "Pbam", "property": "relaxed structure and formation energy", "method": {"name": "r²SCAN", "program": "our DFT code", "known_error": "On alloys and other crystals with few anions or none in our tests, it missed measured formation enthalpies by 0.05 eV per atom and volumes by 1.5% on average. Its competing phases and elements may have used any of our builds. Put on one zero, their energies agreed within 0.13 meV per atom in nine of ten, but about one magnetic run in fifty ended in another state."}, "notes": ["A learned potential took the relaxation's first steps, and DFT finished it. No distortion of lower symmetry was looked for, except any that an order of spins or orbitals brings, so the crystal may be unstable against one.", "The values with spin–orbit coupling rest on a further run, with no atom moved. All the others leave it out. In our tests on six compounds, our DFT code and VASP differed by 0.01 eV per atom on average in the coupling's effect on the formation energy.", "The hull is built from a list of measured and predicted phases of these elements, in the same method. Most of those were relaxed by a learned potential and then loosely by DFT, which in a few left the potential's cell as it was.", "In our tests the cohesive energies of 22 transition metals missed by 0.4 eV per atom on average, and a compound carries its elements' errors in proportion.", "The states at the Fermi level are averaged over about 0.1 eV.", "A label such as Pt1 counts that element's sites, in the structure's order.", "The formation energy is relative to ω-Zr (lower in r²SCAN than its usual form), fcc Ir and fcc Pt.", "Our list of phases has no other structure of this formula, so none was compared."], "structure": {"cell": {"a": 5.681, "b": 11.365, "c": 3.99}, "sites": [["Zr", "4g", 0.2435, 0.1224, 0], ["Ir", "2b", 0, 0, 0.5], ["Pt", "2d", 0, 0.5, 0.5], ["Pt", "4g", 0.2496, 0.8756, 0], ["Pt", "4h", 0.0029, 0.7504, 0.5]], "relaxed_in": "r²SCAN", "before_relaxation": {"source": "a calculated one from the Alexandria database", "space_group": "Pbam", "cell": {"a": 5.727, "b": 11.461, "c": 4.017}, "sites": [["Zr", "4g", 0.2436, 0.1225, 0], ["Ir", "2b", 0, 0, 0.5], ["Pt", "2d", 0, 0.5, 0.5], ["Pt", "4g", 0.2498, 0.8756, 0], ["Pt", "4h", 0.003, 0.7506, 0.5]]}}, "values": {"formation_energy_eV_per_atom": -1.056, "energy_above_hull_meV_per_atom": 10, "cohesive_energy_eV_per_atom": 6.92, "band_gap_eV": 0.0, "states_at_fermi_level_per_eV_per_atom": 0.4, "unenhanced_sommerfeld_coefficient_mJ_per_K2_per_mol_of_atoms": 0.95, "density_g_per_cm3": 17.4, "volume_Å3_per_atom": 16.1, "magnetic_order": "none", "formation_energy_with_spin_orbit_eV_per_atom": -1.027, "band_gap_with_spin_orbit_eV": 0.0, "states_at_fermi_level_with_spin_orbit_per_eV_per_atom": 0.43, "dimensions_of_bonding": 3, "is_polar": false, "nearest_neighbours_Å": {"Zr–Ir": 2.8, "Zr–Pt": 2.8, "Pt–Pt": 2.82}, "neighbours": {"Zr": "2 Ir at 2.80 Å and 10 Pt at 2.80 to 2.88 Å [cuboctahedron]", "Ir": "4 Zr at 2.80 Å and 8 Pt (4 at 2.83 and 4 at 2.84 Å) [cuboctahedron]", "Pt1": "6 Pt (4 at 2.83 and 2 at 2.85 Å), 4 Zr at 2.84 Å and 2 Ir at 2.84 Å [cuboctahedron]", "Pt2": "4 Zr (1 at 2.80, 1 at 2.81 and 2 at 2.88 Å), 6 Pt (2 at 2.82, 2 at 2.83 and 2 at 2.85 Å) and 2 Ir at 2.83 Å [cuboctahedron]", "Pt3": "7 Pt (2 at 2.82, 2 at 2.84 and 3 at 2.85 Å), 4 Zr (2 at 2.83 and 2 at 2.86 Å) and 1 Ir at 2.84 Å [cuboctahedron]"}, "shortest_distances_of_other_pairs_Å": {"Zr–Zr": 3.92, "Ir–Ir": 3.99}, "lowest_mixture_of_other_formulas": [{"formula": "ZrPt3", "space_group": "P6_3/mmc", "share_of_atoms": 0.833, "formation_energy_eV_per_atom": -1.119, "structure_is_from": "the Materials Project"}, {"formula": "ZrIr3", "space_group": "Pm-3m", "share_of_atoms": 0.167, "formation_energy_eV_per_atom": -0.802, "structure_is_from": "the Materials Project"}], "energy_above_that_mixture_meV_per_atom": 10}, "notes_on_the_results": {"notes": ["No lower state came from starting with parallel or opposed spins."]}, "run_times": {"relaxation_and_ground_state": ["The learned potential PET-MAD, first guess at the structure, which DFT may not use (16 atoms): 12 s on 4 vCPUs (Intel Xeon).", "Our DFT code, r²SCAN single point, 4 runs (16 atoms): from 24 s (150 k-points, light settings) to 35 s (32 k-points, spin-polarised) on 4 vCPUs (Intel Xeon), summing to 2.0 min.", "Our DFT code, r²SCAN single point, 9 runs: from 11 s (16 atoms, 324 k-points) to 82 s (32 atoms, 72 k-points, spin-polarised, light settings) on 16 vCPUs, summing to 4.9 min.", "Our DFT code, r²SCAN relaxation (16 atoms, 140 k-points, 4 steps): 22 s on 16 vCPUs (Intel Xeon).", "Our DFT code, r²SCAN single point with band energies (16 atoms, 180 k-points, bands at 153 k-points): 23 s on 16 vCPUs (AMD EPYC).", "Our DFT code, r²SCAN single point with density of states (16 atoms, 72 k-points, 576-point k-mesh for the density of states): 12 s on 16 vCPUs (AMD EPYC).", "Our DFT code, r²SCAN+SOC single point with density of states (16 atoms, 72 k-points, 576-point k-mesh for the density of states): 54 s on 16 vCPUs (AMD EPYC).", "Together these used 1.9 vCPU-hours."]}}